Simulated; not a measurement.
{"formula": "Ca2PtGe2Si", "space_group": "Fmmm", "property": "relaxed structure and formation energy", "method": {"name": "r²SCAN", "program": "dft", "known_error": "On alloys and other crystals with few anions or none in our tests, it missed measured formation enthalpies by 0.05 eV per atom and volumes by 1.5% on average. Its competing phases and elements may have used any of our builds. Put on one zero, their energies agreed within 0.13 meV per atom in nine of ten, but about one magnetic run in fifty ended in another state."}, "notes": ["A learned potential took the relaxation's first steps, and DFT finished it. No distortion of lower symmetry was looked for, except any that an order of spins or orbitals brings, so the crystal may be unstable against one.", "The values with spin–orbit coupling rest on a further run, with no atom moved. All the others leave it out.", "The hull is built from a list of measured and predicted phases of these elements, in the same method. Most of those were relaxed by a learned potential and then loosely by DFT, which in a few left the potential's cell as it was.", "In our tests the cohesive energies of 22 transition metals missed by 0.4 eV per atom on average, and a compound carries its elements' errors in proportion.", "The states at the Fermi level are averaged over about 0.1 eV.", "A label such as Ca1 counts that element's sites, in the structure's order.", "The formation energy is relative to fcc Ca, fcc Pt, diamond Ge and diamond Si.", "Our list of phases has no other structure of this formula, so none was compared."], "structure": {"cell": {"a": 8.33, "b": 8.619, "c": 14.447}, "sites": [["Ca", "8f", 0.25, 0.25, 0.25], ["Ca", "8h", 0, 0.2415, 0], ["Pt", "8i", 0, 0, 0.1708], ["Ge", "16n", 0.2464, 0, 0.4144], ["Si", "8i", 0, 0, 0.3307]], "relaxed_in": "r²SCAN", "before_relaxation": {"source": "a calculated one from the Open Quantum Materials Database", "space_group": "Fmmm", "cell": {"a": 8.402, "b": 8.587, "c": 14.568}, "sites": [["Ca", "8f", 0.25, 0.25, 0.25], ["Ca", "8h", 0, 0.2436, 0], ["Pt", "8i", 0, 0, 0.171], ["Ge", "16n", 0.247, 0, 0.4144], ["Si", "8i", 0, 0, 0.3312]]}}, "values": {"formation_energy_eV_per_atom": -0.82, "energy_above_hull_meV_per_atom": 8, "cohesive_energy_eV_per_atom": 4.53, "band_gap_eV": 0.0, "states_at_fermi_level_per_eV_per_atom": 0.34, "unenhanced_sommerfeld_coefficient_mJ_per_K2_per_mol_of_atoms": 0.79, "density_g_per_cm3": 5.74, "volume_Å3_per_atom": 21.61, "magnetic_order": "none", "formation_energy_with_spin_orbit_eV_per_atom": -0.812, "band_gap_with_spin_orbit_eV": 0.0, "states_at_fermi_level_with_spin_orbit_per_eV_per_atom": 0.33, "dimensions_of_bonding": 3, "is_polar": false, "nearest_neighbours_Å": {"Pt–Si": 2.31, "Ge–Si": 2.38, "Ca–Ge": 3.21}, "neighbours": {"Ca1": "4 Ge at 3.21 Å, 4 Pt at 3.21 Å and 4 Si at 3.22 Å", "Ca2": "8 Ge (4 at 3.21 and 4 at 3.27 Å), 2 Pt at 3.23 Å and 2 Si at 3.31 Å", "Pt": "1 Si at 2.31 Å, 2 Ge at 2.44 Å and 6 Ca (4 at 3.21 and 2 at 3.23 Å)", "Ge": "1 Si at 2.38 Å, 1 Pt at 2.44 Å, 1 Ge at 2.47 Å and 6 Ca (4 at 3.21 and 2 at 3.27 Å)", "Si": "1 Pt at 2.31 Å, 2 Ge at 2.38 Å and 6 Ca (4 at 3.22 and 2 at 3.31 Å)"}, "lowest_mixture_of_other_formulas": [{"formula": "CaPtGeSi", "space_group": "Cmcm", "share_of_atoms": 0.667, "formation_energy_eV_per_atom": -0.863, "structure_is_by_analogy": true}, {"formula": "CaGe", "space_group": "Cmcm", "share_of_atoms": 0.333, "formation_energy_eV_per_atom": -0.757, "structure_is_from": "the Materials Project"}], "energy_above_that_mixture_meV_per_atom": 8}, "notes_on_the_results": {"notes": ["No moments survive from a start with parallel spins."]}, "run_times": {"relaxation_and_ground_state": ["The learned potential PET-MAD, first guess at the structure, which DFT may not use (12 atoms): 14 s on 4 vCPUs (AMD EPYC).", "r²SCAN single point, 3 runs (12 atoms): from 14 s (32 k-points, spin-polarised) to 20 s (147 k-points, spin-polarised, light settings) on 4 vCPUs (AMD EPYC), summing to 50 s.", "r²SCAN single point (12 atoms, 360 k-points): 10 s on 16 vCPUs (AMD EPYC).", "r²SCAN relaxation, 2 runs (12 atoms, 5 steps): 11 s (147 k-points) and 15 s (360 k-points) on 16 vCPUs (AMD EPYC).", "r²SCAN single point with band energies (12 atoms, 192 k-points, bands at 160 k-points): 16 s on 16 vCPUs (AMD EPYC).", "r²SCAN single point with density of states (12 atoms, 75 k-points, 600-point k-mesh for the density of states): 16 s on 16 vCPUs (AMD EPYC).", "r²SCAN+SOC single point with density of states (12 atoms, 75 k-points, 600-point k-mesh for the density of states): 37 s on 16 vCPUs (AMD EPYC).", "Together these used 32 vCPU-minutes."]}}